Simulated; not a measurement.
{"material": "amorphous SiO₂/largely crystalline HfO₂ with an oxide layer of Ta", "family": "dipole layers between amorphous silica and largely crystalline hafnia", "design": {"dopant": "Ta", "codopant": null, "share": 50}, "added_cations_1e14_per_cm2": {"Ta": 7.26}, "method": "Learned potentials made this structure. NEP89 quenched the two films, and PET-MAD relaxed them, and then, with every mass set to 25 u, melted the middle of the stack at 5000 K, held it at 3200 K for 4.5 ps, cooled it to 1400 K in 9 ps and then to 100 K, and relaxed it. r²SCAN at 500 eV (PAW, Γ point, dipole correction) then relaxed it for up to 12 steps, towards 0.12 eV/Å. Atoms tagged 0 stayed where the potentials put them, and those tagged 2 moved as one body. The undoped stacks' and crystalline oxides' values were calculated beforehand in the DFT code, with the same PAW files. A threshold shift is the vacuum step of a blank, which is the same stack with a layer of HfO₂, less this stack's.", "check_against_measurements": "This method missed its check: for six elements, differences between mean shifts were 0.32 V off, where 0.25 was allowed and predicting no change gives 0.44. That supports a large change's direction, and not its size. The other quantities are unchecked.", "limits": "There is no silicon channel, gate metal or fixed charge, and the layer was put at the interface by hand. The potentials have no explicit long-range electrostatics. PET-MAD's energies favour large dipoles more than r²SCAN's do, so it probably exaggerates differences between layers. The slab's free faces can set its gap. The melt's height is fixed by an assumed volume for each oxide, which the added thickness mostly repeats.", "note": "This is one small glass. Its step scatters from glass to glass by 0.6 to 1.2 V, depending on the layer, so only the mean of many is a prediction. A state's shares are as the DFT code divides it among the atoms, and another division would give other shares.", "zero_of_the_shifts": "The blank only adds HfO₂ to HfO₂, which should shift nothing, yet its vacuum step lies 0.26 ± 0.05 V from that of the stack with no layer, for an unknown cause. So the zero of these shifts is unsure by about that much, and those from the blank were mostly more negative than the measured ones. This layer's mean shift is negative from the blank and positive from the stack with no layer, so the calculation doesn't show which way it moves a threshold.", "threshold_shift_of_all_cells_V": {"mean": -0.119, "standard_error": 0.067, "cells": 127, "mean_from_the_stack_with_no_layer": 0.142}, "r2SCAN": {"vacuum_step_hafnia_less_silica_eV": -0.753, "slab_gap_eV": 4.069, "highest_filled_state_shares": {"O": 0.96, "Si": 0.0, "Hf": 0.04, "Ta": 0.0}, "lowest_empty_state_shares": {"O": 0.32, "Si": 0.0, "Hf": 0.06, "Ta": 0.62}, "threshold_shift_V": -0.198, "largest_force_left_eV_per_angstrom": 0.034, "dopants": {"Ta": {"effective_coordination_number": 5.18, "oxygen_bond_angstrom": 1.942, "share_of_its_oxygens_on_Si": 0.13, "share_of_its_oxygens_on_Hf": 0.6}}, "Si_O_Si_bridges": 46, "oxygens_on_one_Si": 4, "O_O_bonds": 0}, "structure_from_the_learned_potentials": {"cell_angstrom": [10.5, 10.5, 30.0], "elements": "O O O O Si O O Si O O O Si O O Si O O Si O O O O O O O O O O Si O Si O Si O O Si O Si O O O O Si O Si O O Si O O Si Si Si O O Si O O O O O Si Si O Si Si O Si Si Si O O O O O O O O O O Hf Hf Hf Hf Hf O Hf O O Hf Hf O O O O O O O O Hf O O O Hf Hf O Hf O O Hf Hf O Hf O O Hf O O O O O O Hf O O Hf Hf Hf O O Hf Hf Hf O Hf O O O O O O O O O O O Ta O Ta O O O O O O O Ta Ta O Ta O O O O Ta O O O Ta O Ta O", "tags": "0100001010110000100011001011011001110111011010101010100011111110001101102121212122212111221212222211221212211112222121111221121121112222111112211111111111111111111111111111", "positions_angstrom": [[1.927, 1.31, 7.764], [8.494, 9.111, 12.44], [3.949, 4.829, 5.993], [0.362, 1.265, 5.643], [1.901, 1.433, 6.131], [4.692, 8.739, 5.509], [6.636, 6.357, 12.257], [2.369, 4.428, 6.123], [1.453, 1.631, 12.17], [0.579, 6.617, 7.567], [0.008, 6.651, 12.187], [5.187, 5.883, 12.82], [9.398, 4.539, 7.344], [5.057, 4.369, 8.194], [8.849, 8.543, 6.189], [2.846, 0.21, 5.617], [0.646, 9.554, 12.152], [0.757, 1.27, 8.881], [10.086, 7.746, 5.467], [2.122, 8.178, 5.988], [9.403, 0.961, 11.923], [8.68, 5.027, 11.367], [7.41, 8.107, 5.556], [7.438, 3.297, 8.569], [5.576, 3.032, 10.409], [5.612, 6.641, 6.802], [4.844, 7.962, 9.713], [2.474, 8.349, 10.719], [5.364, 5.053, 6.763], [0.625, 4.119, 11.936], [4.486, 3.081, 11.602], [6.166, 9.104, 7.627], [8.04, 3.655, 7.092], [3.004, 3.423, 11.055], [0.136, 5.307, 9.683], [8.972, 8.417, 9.359], [9.86, 1.13, 8.076], [0.318, 0.621, 12.686], [4.488, 1.506, 12.028], [0.772, 2.582, 9.815], [2.357, 2.89, 5.569], [8.471, 9.875, 9.908], [7.507, 6.055, 10.941], [6.804, 4.389, 6.282], [1.477, 2.942, 11.236], [1.598, 4.3, 7.578], [4.622, 9.357, 11.931], [5.981, 8.136, 6.319], [6.802, 0.452, 11.657], [1.528, 5.65, 5.368], [5.237, 0.241, 11.318], [9.491, 1.085, 6.489], [6.164, 3.978, 9.278], [8.904, 10.156, 6.037], [3.611, 9.394, 7.815], [0.962, 7.053, 6.05], [5.129, 6.4, 14.348], [0.005, 8.248, 9.861], [8.124, 7.342, 10.206], [1.172, 0.03, 9.814], [6.539, 5.41, 9.865], [8.275, 10.384, 11.449], [4.015, 8.079, 11.119], [8.875, 8.168, 7.763], [4.966, 9.235, 8.706], [0.256, 5.11, 8.082], [4.074, 6.708, 11.956], [10.271, 5.307, 11.269], [3.306, 9.262, 6.215], [1.104, 9.146, 10.607], [5.1, 0.049, 9.685], [8.444, 2.309, 6.269], [2.564, 6.547, 24.57], [2.525, 0.488, 20.952], [2.56, 1.298, 24.573], [5.82, 2.574, 20.369], [6.062, 8.987, 24.628], [9.398, 0.045, 20.901], [4.309, 1.337, 22.618], [6.387, 8.066, 16.63], [9.563, 5.176, 23.098], [4.312, 2.59, 24.202], [0.813, 7.839, 24.2], [4.791, 4.353, 19.663], [7.811, 7.84, 24.2], [0.703, 10.175, 19.158], [1.02, 6.621, 20.501], [9.458, 3.752, 17.567], [7.811, 1.34, 22.618], [0.812, 2.589, 24.201], [4.368, 1.026, 20.183], [2.563, 8.988, 24.632], [7.734, 10.198, 18.868], [0.814, 4.061, 22.812], [0.808, 1.338, 22.616], [2.563, 3.738, 24.63], [9.561, 6.544, 24.57], [7.81, 6.589, 22.615], [7.195, 2.768, 15.972], [0.607, 1.166, 20.538], [6.06, 6.546, 24.57], [9.562, 3.735, 24.623], [2.686, 5.494, 21.017], [2.565, 10.426, 23.103], [8.578, 7.315, 16.447], [6.062, 1.297, 24.573], [6.062, 5.176, 23.099], [4.364, 9.288, 19.815], [3.494, 2.833, 19.268], [7.858, 6.493, 20.429], [2.496, 9.188, 18.824], [7.812, 9.312, 22.812], [6.062, 10.426, 23.102], [9.563, 8.984, 24.624], [6.063, 3.738, 24.627], [7.556, 1.413, 20.364], [4.31, 6.587, 22.613], [9.696, 5.268, 20.982], [6.321, 7.87, 20.393], [5.568, 0.375, 17.977], [6.015, 5.393, 20.995], [4.312, 4.06, 22.813], [4.312, 7.838, 24.2], [7.565, 5.619, 16.432], [3.161, 0.601, 18.358], [7.813, 2.59, 24.201], [6.119, 8.872, 18.608], [1.472, 6.029, 17.17], [4.312, 9.31, 22.814], [9.354, 2.539, 20.573], [9.434, 9.146, 19.187], [4.294, 7.322, 20.712], [9.564, 10.426, 23.1], [0.816, 9.312, 22.814], [2.563, 5.175, 23.1], [7.812, 4.062, 22.811], [6.101, 0.154, 20.985], [7.596, 2.158, 18.409], [0.761, 5.234, 19.0], [8.394, 7.259, 14.413], [8.016, 4.843, 19.221], [9.563, 1.294, 24.573], [0.811, 6.587, 22.616], [9.657, 7.715, 20.537], [2.39, 8.133, 20.685], [1.996, 9.738, 16.567], [0.267, 10.322, 16.023], [3.098, 6.703, 16.216], [9.857, 3.981, 19.37], [8.75, 0.408, 16.1], [0.318, 0.674, 14.273], [4.918, 4.273, 12.638], [2.156, 4.122, 17.015], [10.28, 6.323, 16.323], [5.792, 0.511, 15.594], [9.796, 8.967, 17.164], [4.654, 7.605, 15.762], [7.475, 4.055, 17.366], [3.374, 1.77, 16.158], [7.194, 1.078, 16.793], [4.186, 8.746, 17.488], [4.13, 9.178, 14.985], [4.304, 6.289, 19.077], [8.033, 7.584, 18.549], [9.679, 7.962, 13.34], [0.138, 8.708, 14.69], [0.919, 2.626, 19.211], [1.332, 7.547, 18.515], [4.138, 0.077, 16.478], [0.75, 1.476, 16.886], [2.256, 2.409, 17.635], [5.688, 4.192, 17.957]]}, "structure_after_r2SCAN": {"cell_angstrom": [10.5, 10.5, 30.0], "elements": "O O O O Si O O Si O O O Si O O Si O O Si O O O O O O O O O O Si O Si O Si O O Si O Si O O O O Si O Si O O Si O O Si Si Si O O Si O O O O O Si Si O Si Si O Si Si Si O O O O O O O O O O Hf Hf Hf Hf Hf O Hf O O Hf Hf O O O O O O O O Hf O O O Hf Hf O Hf O O Hf Hf O Hf O O Hf O O O O O O Hf O O Hf Hf Hf O O Hf Hf Hf O Hf O O O O O O O O O O O Ta O Ta O O O O O O O Ta Ta O Ta O O O O Ta O O O Ta O Ta O", "tags": "0100001010110000100011001011011001110111011010101010100011111110001101102121212122212111221212222211221212211112222121111221121121112222111112211111111111111111111111111111", "positions_angstrom": [[1.927, 1.31, 7.764], [8.484, 8.916, 12.502], [3.949, 4.829, 5.993], [0.362, 1.265, 5.643], [1.901, 1.433, 6.131], [4.692, 8.739, 5.509], [6.664, 6.325, 12.271], [2.369, 4.428, 6.123], [1.37, 1.512, 12.31], [0.579, 6.617, 7.567], [-0.017, 6.499, 12.144], [5.207, 5.738, 12.723], [9.398, 4.539, 7.344], [5.057, 4.369, 8.194], [8.849, 8.543, 6.189], [2.846, 0.21, 5.617], [0.654, 9.433, 12.129], [0.757, 1.27, 8.881], [10.086, 7.746, 5.467], [2.122, 8.178, 5.988], [9.363, 0.799, 12.042], [8.648, 4.896, 11.319], [7.41, 8.107, 5.556], [7.438, 3.297, 8.569], [5.448, 2.82, 10.256], [5.612, 6.641, 6.802], [4.842, 7.923, 9.667], [2.464, 8.267, 10.656], [5.364, 5.053, 6.763], [0.568, 3.994, 11.98], [4.471, 2.924, 11.543], [6.166, 9.104, 7.627], [8.04, 3.655, 7.092], [2.949, 3.267, 11.136], [0.149, 5.227, 9.682], [8.954, 8.34, 9.372], [9.86, 1.13, 8.076], [0.279, 0.423, 12.79], [4.488, 1.383, 12.054], [0.75, 2.508, 9.889], [2.357, 2.89, 5.569], [8.427, 9.756, 9.99], [7.486, 5.952, 10.938], [6.804, 4.389, 6.282], [1.427, 2.795, 11.341], [1.598, 4.3, 7.578], [4.586, 9.229, 11.929], [5.981, 8.136, 6.319], [6.782, 0.284, 11.763], [1.528, 5.65, 5.368], [5.232, 0.112, 11.364], [9.491, 1.085, 6.489], [6.115, 3.877, 9.276], [8.904, 10.156, 6.037], [3.611, 9.394, 7.815], [0.962, 7.053, 6.05], [5.066, 6.032, 14.29], [-0.013, 8.173, 9.856], [8.102, 7.183, 10.11], [1.147, -0.028, 9.772], [6.414, 5.254, 10.01], [8.255, 10.218, 11.552], [3.998, 7.975, 11.069], [8.875, 8.168, 7.763], [4.966, 9.235, 8.706], [0.256, 5.11, 8.082], [4.097, 6.582, 11.871], [10.241, 5.158, 11.25], [3.306, 9.262, 6.215], [1.094, 9.085, 10.58], [5.115, 0.0, 9.723], [8.444, 2.309, 6.269], [2.427, 5.778, 24.572], [2.376, -0.276, 20.936], [2.423, 0.529, 24.574], [5.701, 1.852, 20.405], [5.925, 8.218, 24.63], [9.261, -0.7, 20.899], [4.172, 0.568, 22.62], [6.241, 7.395, 16.689], [9.426, 4.407, 23.1], [4.175, 1.822, 24.204], [0.676, 7.07, 24.202], [4.68, 3.645, 19.674], [7.674, 7.071, 24.202], [0.556, 9.503, 19.148], [0.897, 5.89, 20.512], [9.322, 3.055, 17.559], [7.674, 0.571, 22.619], [0.675, 1.82, 24.203], [4.247, 0.309, 20.226], [2.426, 8.219, 24.634], [7.633, 9.505, 18.82], [0.677, 3.292, 22.814], [0.671, 0.57, 22.618], [2.426, 2.97, 24.632], [9.424, 5.775, 24.572], [7.672, 5.821, 22.617], [7.07, 2.06, 15.987], [0.458, 0.453, 20.551], [5.923, 5.777, 24.572], [9.425, 2.966, 24.625], [2.54, 4.741, 21.014], [2.428, 9.657, 23.105], [8.442, 6.634, 16.471], [5.925, 0.528, 24.574], [5.925, 4.407, 23.101], [4.231, 8.57, 19.853], [3.379, 2.13, 19.339], [7.736, 5.779, 20.432], [2.352, 8.516, 18.885], [7.675, 8.544, 22.814], [5.925, 9.657, 23.104], [9.426, 8.215, 24.625], [5.926, 2.969, 24.629], [7.424, 0.689, 20.367], [4.173, 5.818, 22.615], [9.548, 4.519, 20.988], [6.197, 7.143, 20.398], [5.425, -0.298, 18.052], [5.896, 4.662, 20.997], [4.175, 3.292, 22.815], [4.175, 7.069, 24.202], [7.449, 4.921, 16.344], [3.043, -0.071, 18.407], [7.676, 1.822, 24.203], [5.98, 8.195, 18.648], [1.322, 5.364, 17.17], [4.175, 8.542, 22.815], [9.21, 1.803, 20.557], [9.324, 8.426, 19.174], [4.164, 6.603, 20.734], [9.427, 9.657, 23.102], [0.679, 8.543, 22.816], [2.426, 4.407, 23.102], [7.675, 3.293, 22.813], [5.991, -0.597, 20.974], [7.445, 1.484, 18.431], [0.584, 4.556, 18.984], [8.392, 6.948, 14.456], [7.889, 4.165, 19.197], [9.425, 0.525, 24.575], [0.674, 5.818, 22.618], [9.54, 6.985, 20.532], [2.257, 7.401, 20.713], [1.869, 9.124, 16.654], [0.166, 9.744, 16.063], [2.935, 6.035, 16.181], [9.716, 3.268, 19.369], [8.658, -0.235, 16.125], [0.246, 0.29, 14.372], [5.013, 4.136, 12.477], [2.07, 3.473, 17.1], [10.153, 5.666, 16.288], [5.672, -0.182, 15.669], [9.698, 8.292, 17.131], [4.48, 7.001, 15.819], [7.356, 3.378, 17.332], [3.258, 1.135, 16.219], [7.083, 0.377, 16.843], [4.038, 8.084, 17.538], [3.941, 8.573, 15.051], [4.169, 5.584, 19.093], [7.928, 6.884, 18.557], [9.633, 7.694, 13.361], [0.268, 8.283, 14.633], [0.817, 1.965, 19.29], [1.209, 6.864, 18.528], [3.988, -0.562, 16.544], [0.63, 0.864, 16.98], [2.155, 1.759, 17.716], [5.578, 3.502, 17.97]]}, "run_times": ["melt and quench of 2 cells with the learned potential PET-MAD, 64 runs (172 atoms): 2,169 to 5,211 s each on 4 vCPUs (AMD EPYC, Intel Xeon).", "r²SCAN relaxation, 128 runs (172 atoms): 123 to 933 s each on 16 vCPUs (AMD EPYC, Intel Xeon).", "HSE06 single point, 4 runs (172 atoms): 501 to 856 s each on 16 vCPUs (AMD EPYC, Intel Xeon)."]}